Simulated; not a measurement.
{"formula": "C14H12CuN2O8S2", "space_group": "P-1", "property": "refractive index and optical absorption", "method": {"name": "r²SCAN+rVV10 by independent particles, moved to HSE06's gap, without excitons, local fields, phonons or spin–orbit coupling", "program": "dft", "known_error": "We have no test on magnets, and in our tests on 54 other crystals with direct gaps over 1.2 eV, it missed the refractive index measured below the gap by 3% on average."}, "notes": ["In a magnet one shift for all transitions is crude, and those within an ion's own shell, which colour many such crystals, are missing. Local fields would lower the index and the absorption most for light polarised perpendicular to its chains.", "The onsets share the error of HSE06's gap. In our tests on nine magnetic oxides of copper, HSE06's gap was always wider than the measured one, by 1.4 eV on average.", "Coordinates of k are in the reciprocal axes of the conventional cell.", "The remaining notes are on the crystal's structure and ground state.", "r²SCAN binds monovalent Cu in oxides too weakly against divalent Cu and the metal, by about 0.1 eV for each Cu atom in our test against measurement. So it makes Cu₂O unstable against CuO and Cu, though the real one is stable.", "Without a U, the gap in r²SCAN+rVV10 of a compound with moments on an open d shell can be several times too narrow.", "r²SCAN+rVV10 can choose the wrong magnetic order, or give one to a crystal that really has none."], "caution": "Some of these results are doubtful; see the notes after them.", "values": {"refractive_index_at_long_wavelengths": 1.77, "electronic_permittivity": 3.12, "refractive_index_at_589_nm": 1.8, "refractive_index_at_589_nm_by_polarisation": {"at 49° from a": 1.56, "at 47° from a": 1.9, "at 32° from b": 1.91}, "birefringence_at_long_wavelengths": 0.327, "birefringence_at_589_nm": 0.358, "abbe_number": 33, "onset_of_direct_absorption_at_1_per_μm_eV": 4.47, "onset_above_band_gap_eV": 0.67, "onset_of_direct_absorption_at_10_per_μm_eV": 5.54, "direct_absorption_at_589_nm_per_μm": 0, "efficiency_of_an_ideal_solar_cell_0.5_μm_thick_by_direct_absorption_percent": 0.0}, "structure": {"cell": {"a": 4.892, "b": 7.911, "c": 10.329, "alpha": 96.57, "beta": 103.49, "gamma": 99.66}, "sites": [["N", "2i", 0.1969, 0.1186, 0.8709], ["H", "2i", 0.0025, 0.6845, 0.9819], ["H", "2i", 0.0905, 0.6374, 0.4789], ["H", "2i", 0.1978, 0.3693, 0.3675], ["H", "2i", 0.2719, 0.7747, 0.9286], ["H", "2i", 0.2744, 0.9246, 0.4272], ["H", "2i", 0.5054, 0.3882, 0.2093], ["Cu", "1a", 0, 0, 0], ["C", "2i", 0.2235, 0.6455, 0.4086], ["C", "2i", 0.2572, 0.2923, 0.8644], ["C", "2i", 0.2858, 0.4955, 0.3469], ["C", "2i", 0.3293, 0.809, 0.3817], ["C", "2i", 0.4371, 0.3334, 0.7705], ["C", "2i", 0.4576, 0.5046, 0.257], ["C", "2i", 0.4983, 0.8141, 0.2915], ["O", "2i", 0.0773, 0.7779, 0.9326], ["O", "2i", 0.0988, 0.9019, 0.6531], ["O", "2i", 0.1759, 0.4054, 0.9305], ["O", "2i", 0.4718, 0.0879, 0.1658], ["S", "2i", 0.325, 0.0061, 0.7624]], "relaxed_in": "r²SCAN+rVV10", "starting_structure": "a measured one from the Crystallography Open Database"}, "ground_state": {"method": "r²SCAN+rVV10", "program": "dft", "energy_above_hull_meV_per_atom": 260, "magnetic_order": "ferromagnetic", "kind_of_order_is_decided_in_this_method": false}, "notes_on_the_results": {"notes": ["Every transition is moved up by 1.84 eV, which makes the least direct gap 3.81 eV, as in HSE06. That is also its band gap, to within 0.02 eV.", "The transition across r²SCAN+rVV10's least direct gap, at the zone-boundary point k = (0.5, 0, 0), is forbidden or nearly so: its Kane energy 2|p|²/m is under 0.01 eV. The first transition at that point whose mean Kane energy is 1 eV or more lies 1.86 eV higher.", "Direct absorption that is under 1 per μm, but can still matter in a thick piece, begins at the least direct gap of 3.81 eV.", "Some polarisation reaches 1 per μm at 4.43 eV, but from 4.96 to 5.22 eV none does, and only at 5.58 eV do they all. The first polarisation lies at 30° from b and the last at 44° from c, 59° apart. In between, the strongest absorption falls back to 0.01 per μm, at 5.14 eV.", "Up to 11 eV, the mean ε₂, smoothed, has peaks of 0.16 at 4.6 eV, 5.1 at 6.3 eV and 1.8 at 8.5 eV.", "A weaker band lies below the main absorption, and the onset at 1 per μm may be either's.", "The remaining notes are on the crystal's structure and ground state.", "The magnetic order is undecided, since the lowest states are too close to rank with confidence."]}, "run_times": {"this_property": ["HSE06 single point with band energies (39 atoms, 24 k-points, bands at 5 k-points, spin-polarised): 93 s on 16 vCPUs (AMD EPYC).", "r²SCAN+rVV10 single point with independent-particle optics, 2 runs (39 atoms, 120 k-points, spin-polarised): 92 s (1 k-point for the optics, 51 empty bands) and 24 min (93 empty bands) on 16 vCPUs (AMD EPYC).", "Together these used 7.3 vCPU-hours."]}}